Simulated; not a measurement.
{"material": "SrZrO₃/BiYO₃ on BiYO₃(001)", "family": "junctions of perovskite oxides", "design": {"substrate": "BiYO3", "face": "001", "first": "SrZrO3", "second": "BiYO3"}, "junction": "SrZrO₃/BiYO₃ on BiYO₃(001)", "structure": "perovskite", "substrate": "BiYO₃", "face": "(001)", "method": {"program": "dft", "version": "0.2.0 for most permittivities and relaxations of superlattices", "settings": "PAW at 520 eV. Each layer is relaxed in r²SCAN as a strained bulk crystal. Its band edges are those of a dielectric-dependent hybrid, which is PBE0 with its share of exact exchange set once to the inverse of the layer's electronic permittivity in r²SCAN. r²SCAN adds the shifts from a finer k-mesh and from spin–orbit coupling. The potentials at the atoms of an r²SCAN superlattice line up the two layers, whose middles are held while the interfaces relax, and the barriers are the mean of its two interfaces'."}, "check_against_measurements": {"summary": "The barrier for holes was compared with five measured junctions (Schafranek et al., 2011; Treske et al., 2015; Baniecki et al., 2017; Kim et al., 2019; Hoffmann et al., 2026), which are too few for a verdict. Two of the five are photoemission values that their authors think 0.3 and 0.4 eV too small, and two more junctions were left out since laboratories disagree. Its mean error was 0.58 eV in a value, more than the measured values' mean size of 0.34 eV, and 0.43 eV in a change between two junctions, which beats predicting no change (0.73 eV) only through one of the five. Two barriers calculated as 1.1 eV were measured as 0.16 and 0.30 eV, and one calculated as −0.54 eV as 0.15 eV. HSE06, which hadn't been chosen beforehand, did better on the same five, with 0.37 eV in a value and 0.16 eV in a change. The barrier for electrons did worse than predicting no change, with a mean error of 1.2 eV on six junctions, whose values were derived from valence offsets and gaps, or from tunnelling fits that their authors call underestimates (Kim et al., 2017 and 2019; Cho et al., 2021). Alloys and the gaps are unchecked.", "properties": {"barrier for holes": {"bar": "missed, with too few cases, an error in a change of 0.43 eV, against a bar of 0.35 and 0.73 for predicting no change, and an error in a value of 0.58 eV, against a bar of 0.17", "least_change_taken_as_resolved": "0.75 eV"}}, "failed": {"barrier for electrons": "an error in a change of 0.83 eV, against a bar of 0.13 and 0.27 for predicting no change"}}, "warnings": "An alloy is one small ordered cell, the interfaces are undoped, and the atoms don't vibrate. Whether a layer could be grown, or would relax its strain, separate or take another structure, is untested. Each bulk layer keeps a centre of inversion, so a ferroelectric is calculated unpolarised. The superlattice's free planes can polarise. In five junctions with a titanate, barring their moves in the plane changed the r²SCAN line-up by up to 0.05 eV. Relaxed in the DFT code's r²SCAN, eleven alloys' lattice constants lay from 0.1% below to 0.8% above the interpolated ones, so an alloy's strains can be out by that much. Two B cations in equal amounts are in rock-salt order, whose gap may be far from a random alloy's. The layers share an AO plane at one interface and a BO₂ plane at the other, and the barriers are the mean of the two. Those planes leave no charge even where the cations' valences differ, so any electron gas is left out.", "definitions": "The barrier for electrons is the second layer's conduction edge less the first's, and that for holes is the first's valence edge less the second's. Of the four methods, the last is the result, and the only one that the check against measurements speaks of. The substrate only sets the lattice in the plane. Strain is positive under tension, against a lattice that in an alloy is interpolated linearly between calculated ones.", "barriers_from_the_first_layer_into_the_second_eV": {"r²SCAN": {"electrons": -0.135, "holes": -0.76}, "HSE06": {"electrons": -0.272, "holes": -1.052}, "dielectric-dependent hybrid": {"electrons": -0.397, "holes": -1.242}, "that hybrid with spin–orbit coupling": {"electrons": -0.873, "holes": -1.214}}, "calculated_alignment": "straddling (type I)", "layers": [{"material": "SrZrO₃", "is_an_ordered_model_of_an_alloy": false, "strains_along_the_cell_vectors_in_the_plane_percent": [2.74, 2.74], "principal_strains_in_the_plane_percent": [2.74, 2.74], "strain_along_the_growth_percent": -1.68, "mean_bonds_A": {"Zr–O": 2.124}, "mean_B_O_B_angles_degrees": {"in the plane": 159.2, "across the plane": 153.0}, "electronic_permittivity_r2scan": 4.25, "share_of_exact_exchange": 0.235, "orbitals_of_the_edges_r2scan": {"valence": {"O 2p": 0.989}, "conduction": {"O 2p": 0.02, "Zr 4d": 0.968, "Sr 5s": 0.008}}, "gap_eV": {"r²SCAN": 4.098, "HSE06": 5.114, "dielectric-dependent hybrid": 5.733, "that hybrid with spin–orbit coupling": 5.727}, "structure_before_relaxing_A": {"symbols": ["O", "O", "O", "O", "O", "O", "O", "O", "O", "O", "O", "O", "Zr", "Zr", "Zr", "Zr", "Sr", "Sr", "Sr", "Sr"], "cell": [[5.971, 0.0, 0.0], [0.0, 5.971, 0.0], [0.0, 0.0, 8.087959]], "positions": [[1.343475, 1.642025, -0.202184], [4.328975, 1.343475, 0.202184], [1.642025, 4.627525, -0.202184], [4.627525, 4.328975, 0.202184], [0.298571, 0.0, 2.02199], [2.686929, 2.9855, 2.02199], [1.343475, 1.642025, 4.246164], [4.328975, 1.343475, 3.841795], [1.642025, 4.627525, 4.246164], [4.627525, 4.328975, 3.841795], [-0.298571, 0.0, 6.065969], [3.284071, 2.9855, 6.065969], [0.0, 0.0, 0.0], [2.9855, 2.9855, 0.0], [0.0, 0.0, 4.043979], [2.9855, 2.9855, 4.043979], [2.9855, 0.0, 2.02199], [0.0, 2.9855, 2.02199], [2.9855, 0.0, 6.065969], [0.0, 2.9855, 6.065969]]}, "structure_after_relaxing_A": {"symbols": ["O", "O", "O", "O", "O", "O", "O", "O", "O", "O", "O", "O", "Zr", "Zr", "Zr", "Zr", "Sr", "Sr", "Sr", "Sr"], "cell": [[5.971, 0.0, 0.0], [0.0, 5.971, 0.0], [0.0, 0.0, 8.082305]], "positions": [[1.347305, 1.641368, 7.755287], [4.332805, 1.344132, 0.327018], [1.638195, 4.626868, 7.755287], [4.623695, 4.329632, 0.327018], [0.473732, 0.10751, 2.020576], [2.511768, 3.09301, 2.020576], [1.347305, 1.641368, 4.36817], [4.332805, 1.344132, 3.714135], [1.638195, 4.626868, 4.36817], [4.623695, 4.329632, 3.714135], [5.497268, -0.10751, 6.061729], [3.459232, 2.87799, 6.061729], [0.0, 0.0, 0.0], [2.9855, 2.9855, 0.0], [0.0, 0.0, 4.041153], [2.9855, 2.9855, 4.041153], [3.024199, -0.157621, 2.020576], [-0.038699, 2.827879, 2.020576], [2.946801, 0.157621, 6.061729], [0.038699, 3.143121, 6.061729]]}}, {"material": "BiYO₃", "is_an_ordered_model_of_an_alloy": false, "strains_along_the_cell_vectors_in_the_plane_percent": [0.0, 0.0], "principal_strains_in_the_plane_percent": [0.0, 0.0], "strain_along_the_growth_percent": -0.56, "mean_bonds_A": {"Y–O": 2.284}, "mean_B_O_B_angles_degrees": {"in the plane": 135.8, "across the plane": 132.1}, "electronic_permittivity_r2scan": 5.23, "share_of_exact_exchange": 0.191, "orbitals_of_the_edges_r2scan": {"valence": {"O 2p": 0.783, "Bi 6s": 0.19, "Bi 6p": 0.022}, "conduction": {"O 2s": 0.142, "O 2p": 0.146, "Y 4s": 0.007, "Y 5s": 0.038, "Y 4d": 0.146, "Bi 6p": 0.52}}, "gap_eV": {"r²SCAN": 3.204, "HSE06": 3.79, "dielectric-dependent hybrid": 4.094, "that hybrid with spin–orbit coupling": 3.64}, "structure_before_relaxing_A": {"symbols": ["O", "O", "O", "O", "O", "O", "O", "O", "O", "O", "O", "O", "Y", "Y", "Y", "Y", "Bi", "Bi", "Bi", "Bi"], "cell": [[5.971, 0.0, 0.0], [0.0, 5.971, 0.0], [0.0, 0.0, 8.444]], "positions": [[1.343475, 1.642025, -0.211107], [4.328975, 1.343475, 0.211107], [1.642025, 4.627525, -0.211107], [4.627525, 4.328975, 0.211107], [0.29854, 0.0, 2.111], [2.68696, 2.9855, 2.111], [1.343475, 1.642025, 4.433107], [4.328975, 1.343475, 4.010893], [1.642025, 4.627525, 4.433107], [4.627525, 4.328975, 4.010893], [-0.29854, 0.0, 6.333], [3.28404, 2.9855, 6.333], [0.0, 0.0, 0.0], [2.9855, 2.9855, 0.0], [0.0, 0.0, 4.222], [2.9855, 2.9855, 4.222], [2.9855, 0.0, 2.111], [0.0, 2.9855, 2.111], [2.9855, 0.0, 6.333], [0.0, 2.9855, 6.333]]}, "structure_after_relaxing_A": {"symbols": ["O", "O", "O", "O", "O", "O", "O", "O", "O", "O", "O", "O", "Y", "Y", "Y", "Y", "Bi", "Bi", "Bi", "Bi"], "cell": [[5.971, 0.0, 0.0], [0.0, 5.971, 0.0], [0.0, 0.0, 8.396431]], "positions": [[1.019842, 1.92254, 7.825036], [4.005342, 1.06296, 0.571394], [1.965658, 4.90804, 7.825036], [4.951158, 4.04846, 0.571394], [0.890955, 0.273739, 2.099108], [2.094545, 3.259239, 2.099108], [1.019842, 1.92254, 4.76961], [4.005342, 1.06296, 3.626821], [1.965658, 4.90804, 4.76961], [4.951158, 4.04846, 3.626821], [5.080045, -0.273739, 6.297323], [3.876455, 2.711761, 6.297323], [0.0, -0.0, -0.0], [2.9855, 2.9855, -0.0], [0.0, -0.0, 4.198215], [2.9855, 2.9855, 4.198215], [3.038059, -0.188016, 2.099108], [-0.052559, 2.797484, 2.099108], [2.932941, 0.188016, 6.297323], [0.052559, 3.173516, 6.297323]]}}], "superlattice": {"thicknesses_A": {"BiYO₃": 23.1, "SrZrO₃": 26.3}, "atoms_held": [1, 3, 6, 8, 11, 14, 17, 20, 23, 26, 29, 31, 34, 36, 39, 42, 45, 48, 51, 53, 56, 59, 63, 66, 70, 73, 76, 79, 82, 85, 89, 92, 95, 98, 102, 105, 108, 111, 115, 118], "structure_before_relaxing_A": {"symbols": ["O", "O", "O", "O", "O", "O", "O", "O", "O", "O", "O", "O", "O", "O", "O", "O", "O", "O", "O", "O", "O", "O", "O", "O", "O", "O", "O", "O", "O", "O", "O", "O", "O", "Y", "Y", "Y", "Y", "Y", "Y", "Y", "Y", "Y", "Y", "Y", "Bi", "Bi", "Bi", "Bi", "Bi", "Bi", "Bi", "Bi", "Bi", "Bi", "Bi", "O", "O", "O", "O", "O", "O", "O", "O", "O", "O", "O", "O", "O", "O", "O", "O", "O", "O", "O", "O", "O", "O", "O", "O", "O", "O", "O", "O", "O", "O", "O", "O", "O", "O", "O", "O", "O", "O", "O", "Zr", "Zr", "Zr", "Zr", "Zr", "Zr", "Zr", "Zr", "Zr", "Zr", "Zr", "Zr", "Zr", "Sr", "Sr", "Sr", "Sr", "Sr", "Sr", "Sr", "Sr", "Sr", "Sr", "Sr", "Sr", "Sr"], "cell": [[5.971, 0.0, 0.0], [0.0, 5.971, 0.0], [0.0, 0.0, 49.357676]], "positions": [[1.019842, 1.92254, 48.786282], [1.019842, 1.92254, 7.825036], [1.019842, 1.92254, 16.221467], [4.005342, 1.06296, 8.967825], [4.005342, 1.06296, 17.364256], [1.965658, 4.90804, 48.786282], [1.965658, 4.90804, 7.825036], [1.965658, 4.90804, 16.221467], [4.951158, 4.04846, 8.967825], [4.951158, 4.04846, 17.364256], [0.890955, 0.273739, 2.099108], [0.890955, 0.273739, 10.495539], [0.890955, 0.273739, 18.89197], [2.094545, 3.259239, 2.099108], [2.094545, 3.259239, 10.495539], [2.094545, 3.259239, 18.89197], [1.019842, 1.92254, 4.76961], [1.019842, 1.92254, 13.166041], [1.019842, 1.92254, 21.562472], [4.005342, 1.06296, 3.626821], [4.005342, 1.06296, 12.023252], [4.005342, 1.06296, 20.419683], [1.965658, 4.90804, 4.76961], [1.965658, 4.90804, 13.166041], [1.965658, 4.90804, 21.562472], [4.951158, 4.04846, 3.626821], [4.951158, 4.04846, 12.023252], [4.951158, 4.04846, 20.419683], [5.080045, 5.697261, 6.297323], [5.080045, 5.697261, 14.693754], [3.876455, 2.711761, 6.297323], [3.876455, 2.711761, 14.693754], [3.876455, 2.711761, 23.090185], [-0.0, 0.0, 0.0], [-0.0, 0.0, 8.396431], [-0.0, 0.0, 16.792862], [2.9855, 2.9855, 8.396431], [2.9855, 2.9855, 16.792862], [-0.0, 0.0, 4.198215], [-0.0, 0.0, 12.594646], [-0.0, 0.0, 20.991077], [2.9855, 2.9855, 4.198215], [2.9855, 2.9855, 12.594646], [2.9855, 2.9855, 20.991077], [3.038059, 5.782984, 2.099108], [3.038059, 5.782984, 10.495539], [3.038059, 5.782984, 18.89197], [5.918441, 2.797484, 2.099108], [5.918441, 2.797484, 10.495539], [5.918441, 2.797484, 18.89197], [2.932941, 0.188016, 6.297323], [2.932941, 0.188016, 14.693754], [0.052559, 3.173516, 6.297323], [0.052559, 3.173516, 14.693754], [0.052559, 3.173516, 23.090185], [1.347305, 1.641368, 24.783743], [1.347305, 1.641368, 32.866048], [1.347305, 1.641368, 40.948353], [4.332805, 1.344132, 25.437779], [4.332805, 1.344132, 33.520084], [4.332805, 1.344132, 41.602389], [4.332805, 1.344132, 0.327018], [1.638195, 4.626868, 24.783743], [1.638195, 4.626868, 32.866048], [1.638195, 4.626868, 40.948353], [4.623695, 4.329632, 25.437779], [4.623695, 4.329632, 33.520084], [4.623695, 4.329632, 41.602389], [4.623695, 4.329632, 0.327018], [0.473732, 0.10751, 27.131337], [0.473732, 0.10751, 35.213642], [0.473732, 0.10751, 43.295947], [2.511768, 3.09301, 27.131337], [2.511768, 3.09301, 35.213642], [2.511768, 3.09301, 43.295947], [1.347305, 1.641368, 29.478931], [1.347305, 1.641368, 37.561236], [1.347305, 1.641368, 45.643541], [4.332805, 1.344132, 28.824896], [4.332805, 1.344132, 36.907201], [4.332805, 1.344132, 44.989506], [1.638195, 4.626868, 29.478931], [1.638195, 4.626868, 37.561236], [1.638195, 4.626868, 45.643541], [4.623695, 4.329632, 28.824896], [4.623695, 4.329632, 36.907201], [4.623695, 4.329632, 44.989506], [5.497268, 5.86349, 23.090185], [5.497268, 5.86349, 31.17249], [5.497268, 5.86349, 39.254795], [5.497268, 5.86349, 47.3371], [3.459232, 2.87799, 31.17249], [3.459232, 2.87799, 39.254795], [3.459232, 2.87799, 47.3371], [0.0, -0.0, 25.110761], [0.0, -0.0, 33.193066], [0.0, -0.0, 41.275371], [2.9855, 2.9855, 25.110761], [2.9855, 2.9855, 33.193066], [2.9855, 2.9855, 41.275371], [2.9855, 2.9855, -0.0], [0.0, -0.0, 29.151914], [0.0, -0.0, 37.234219], [0.0, -0.0, 45.316524], [2.9855, 2.9855, 29.151914], [2.9855, 2.9855, 37.234219], [2.9855, 2.9855, 45.316524], [3.024199, 5.813379, 27.131337], [3.024199, 5.813379, 35.213642], [3.024199, 5.813379, 43.295947], [5.932301, 2.827879, 27.131337], [5.932301, 2.827879, 35.213642], [5.932301, 2.827879, 43.295947], [2.946801, 0.157621, 23.090185], [2.946801, 0.157621, 31.17249], [2.946801, 0.157621, 39.254795], [2.946801, 0.157621, 47.3371], [0.038699, 3.143121, 31.17249], [0.038699, 3.143121, 39.254795], [0.038699, 3.143121, 47.3371]]}, "structure_after_relaxing_A": {"symbols": ["O", "O", "O", "O", "O", "O", "O", "O", "O", "O", "O", "O", "O", "O", "O", "O", "O", "O", "O", "O", "O", "O", "O", "O", "O", "O", "O", "O", "O", "O", "O", "O", "O", "Y", "Y", "Y", "Y", "Y", "Y", "Y", "Y", "Y", "Y", "Y", "Bi", "Bi", "Bi", "Bi", "Bi", "Bi", "Bi", "Bi", "Bi", "Bi", "Bi", "O", "O", "O", "O", "O", "O", "O", "O", "O", "O", "O", "O", "O", "O", "O", "O", "O", "O", "O", "O", "O", "O", "O", "O", "O", "O", "O", "O", "O", "O", "O", "O", "O", "O", "O", "O", "O", "O", "O", "Zr", "Zr", "Zr", "Zr", "Zr", "Zr", "Zr", "Zr", "Zr", "Zr", "Zr", "Zr", "Zr", "Sr", "Sr", "Sr", "Sr", "Sr", "Sr", "Sr", "Sr", "Sr", "Sr", "Sr", "Sr", "Sr"], "cell": [[5.971, 0.0, 0.0], [0.0, 5.971, 0.0], [0.0, 0.0, 49.357676]], "positions": [[1.242003, 1.861901, 48.964012], [1.019842, 1.92254, 7.825036], [1.028664, 1.914809, 16.213403], [4.005342, 1.06296, 8.967825], [4.013289, 1.071585, 17.38929], [1.891982, 4.758455, 49.005775], [1.965658, 4.90804, 7.825036], [1.971711, 4.91013, 16.222991], [4.951158, 4.04846, 8.967825], [4.970593, 4.034466, 17.350395], [0.892635, 0.282627, 2.158169], [0.890955, 0.273739, 10.495539], [0.892161, 0.25952, 18.894703], [2.162491, 3.222957, 2.065473], [2.094545, 3.259239, 10.495539], [2.074062, 3.268713, 18.870215], [1.039007, 1.920936, 4.776321], [1.019842, 1.92254, 13.166041], [1.127689, 1.792738, 21.616035], [4.050842, 1.089355, 3.570406], [4.005342, 1.06296, 12.023252], [3.881341, 0.949705, 20.535434], [1.982313, 4.90483, 4.767791], [1.965658, 4.90804, 13.166041], [1.593121, 4.590629, 21.718956], [4.964794, 4.049188, 3.586452], [4.951158, 4.04846, 12.023252], [4.899576, 4.026485, 20.407533], [5.07427, 5.695449, 6.302018], [5.080045, 5.697261, 14.693754], [3.886801, 2.707708, 6.290954], [3.876455, 2.711761, 14.693754], [3.499041, 2.788012, 23.144758], [0.050232, 0.011466, 0.050063], [0.0, 0.0, 8.396431], [0.006625, 0.001595, 16.798458], [2.9855, 2.9855, 8.396431], [2.984588, 2.984137, 16.789248], [0.001263, 0.001699, 4.208228], [0.0, 0.0, 12.594646], [-0.040798, -0.002288, 21.021895], [3.001203, 2.987003, 4.181387], [2.9855, 2.9855, 12.594646], [2.9718, 2.964336, 20.999309], [3.033659, 5.819893, 2.038273], [3.038059, 5.782984, 10.495539], [3.025763, 5.772728, 18.877226], [5.898782, 2.808709, 2.043415], [5.918441, 2.797484, 10.495539], [5.917706, 2.812543, 18.896262], [2.928814, 0.186618, 6.297974], [2.932941, 0.188016, 14.693754], [0.063483, 3.168791, 6.291944], [0.052559, 3.173516, 14.693754], [0.345483, 3.265978, 23.068083], [1.260227, 1.687395, 24.726169], [1.347305, 1.641368, 32.866048], [1.346122, 1.644237, 40.951406], [4.274814, 1.32991, 25.522408], [4.332805, 1.344132, 33.520084], [4.33089, 1.349731, 41.601516], [3.994813, 1.170849, 0.514726], [1.563393, 4.582415, 24.73536], [1.638195, 4.626868, 32.866048], [1.635686, 4.627635, 40.953838], [4.548136, 4.373754, 25.56745], [4.623695, 4.329632, 33.520084], [4.616969, 4.334771, 41.600059], [4.830816, 4.026583, 0.500848], [0.476835, 0.115972, 27.120463], [0.473732, 0.10751, 35.213642], [0.463522, 0.106699, 43.29381], [2.483722, 3.0722, 27.141504], [2.511768, 3.09301, 35.213642], [2.514818, 3.087692, 43.303239], [1.348962, 1.638303, 29.48443], [1.347305, 1.641368, 37.561236], [1.335186, 1.663222, 45.638125], [4.335195, 1.343461, 28.841743], [4.332805, 1.344132, 36.907201], [4.324436, 1.35607, 44.996762], [1.64539, 4.633776, 29.468942], [1.638195, 4.626868, 37.561236], [1.648937, 4.644885, 45.636049], [4.625717, 4.327714, 28.838055], [4.623695, 4.329632, 36.907201], [4.618666, 4.325328, 44.979841], [5.31856, 5.758855, 23.148763], [5.503453, 5.861382, 31.172806], [5.497268, 5.86349, 39.254795], [5.447856, 5.805713, 47.306041], [3.454902, 2.878723, 31.176008], [3.459232, 2.87799, 39.254795], [3.477627, 2.845801, 47.378764], [-0.09523, 0.032102, 25.09541], [0.0, 0.0, 33.193066], [-0.003831, 0.00372, 41.277235], [3.063036, 3.006923, 25.119216], [2.9855, 2.9855, 33.193066], [2.983998, 2.989307, 41.274348], [2.874165, 3.004558, 0.006911], [-0.001807, 0.001097, 29.146627], [0.0, 0.0, 37.234219], [-0.011136, 0.030297, 45.327533], [2.982966, 2.980939, 29.151187], [2.9855, 2.9855, 37.234219], [2.981924, 3.017258, 45.319019], [2.998554, 5.812787, 27.205938], [3.024199, 5.813379, 35.213642], [3.014352, 5.827448, 43.289923], [5.950616, 2.83995, 27.146227], [5.932301, 2.827879, 35.213642], [5.930087, 2.839643, 43.287452], [2.875784, 0.238954, 23.13743], [2.947689, 0.156652, 31.179774], [2.946801, 0.157621, 39.254795], [2.960843, 0.227767, 47.281249], [0.034015, 3.14353, 31.173365], [0.038699, 3.143121, 39.254795], [0.003865, 3.211818, 47.270171]]}}, "run_times": ["r²SCAN relaxation of a strained layer in the DFT code, 4 runs (20 atoms): 31 to 51 s each on 16 vCPUs (AMD EPYC, Intel Xeon).", "r²SCAN bands and permittivity of a strained layer in the DFT code, 2 runs (20 atoms): 84 to 137 s each on 16 vCPUs (AMD EPYC, Intel Xeon).", "r²SCAN, HSE06, dielectric-dependent hybrid and spin–orbit levels of a strained layer in the DFT code, 2 runs (20 atoms): 213 to 575 s each on 16 vCPUs (Intel Xeon).", "r²SCAN relaxation of the superlattice (120 atoms): 659 s on 16 vCPUs (Intel Xeon)."]}